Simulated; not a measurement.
{"formula": "CdPd2PtO6", "space_group": "Cmmm", "property": "optical response and colour of a metal", "method": {"name": "r²SCAN", "program": "dft", "known_error": "In our tests on 21 metals, its reflectance near 633 nm missed the measured one by 4 percentage points in the median, but by 19 to 28 in copper, TiN and AuAl₂, and in an earlier test by 38 in VN."}, "notes": ["The spectrum is that of independent particles, without local fields or spin–orbit coupling. The free electrons' damping isn't calculated, but taken as 0.1 eV. The transitions between bands are smeared by 0.1 eV, and their lifetimes, which would smooth peaks and dips, are left out.", "A reflectance is a flat surface's at normal incidence, and the colour is that of its mirror reflection in daylight. They and ε are means over polarisations. The film is free-standing and has that mean ε, and the sunlight is AM1.5G. The sphere is far smaller than the wavelength, and a value for a range is a mean over photon energy."], "caution": "Some of these results are doubtful; see the notes after them.", "structure": {"cell": {"a": 7.213, "b": 10.167, "c": 3.158}, "sites": [["Cd", "2a", 0, 0, 0], ["Pd", "4f", 0.25, 0.25, 0.5], ["Pt", "2b", 0.5, 0, 0], ["O", "4j", 0, 0.1636, 0.5], ["O", "8p", 0.2039, 0.3721, 0]], "relaxed_in": "r²SCAN", "starting_structure": "a calculated one from the Open Quantum Materials Database"}, "values": {"unscreened_plasma_energy_of_free_electrons_eV": null, "polarisation_of_plasmon_and_onset": "none, as they are those of the mean ε", "lowest_plasmon_eV": null, "interband_onset_eV": null, "reflectance_percent": {"450 nm": 39, "550 nm": 46, "633 nm": 47, "650 nm": 48}, "permittivity_at_633_nm": {"ε1": 5.4, "ε2": 17}, "interband_ε2": {"0.5 eV": 8.5, "0.75 eV": 10, "1 eV": 3.3, "1.25 eV": 17, "1.5 eV": 13, "2 eV": 16, "3 eV": 11, "5 eV": 5.1}, "colour_CIELAB": {"L*": 73, "a*": -1, "b*": 7, "C*": 7}, "sunlight_absorbed_by_an_opaque_piece_percent": 56, "daylight_through_a_10_nm_film_percent": 32, "width_of_hyperbolic_range_eV": 0.0, "absorption_of_a_small_sphere_in_water_um2_per_um3": {"400 to 700 nm": 17, "700 to 1350 nm": 3.6}, "mean_interband_ε2_from_800_to_2500_nm": 10}, "ground_state": {"method": "r²SCAN", "program": "dft", "energy_above_hull_meV_per_atom": 36, "magnetic_order": "none"}, "notes_on_the_results": {"notes": ["In this method it is a semimetal, whose few free carriers depend on how the Fermi level is smeared. Their plasma energy comes out about 0.5 eV (0.3 along a, 0.2 along b and 0.7 along c), which is too rough to count as a value, and the plasmon gets none either.", "Up to 8 eV, the mean ε₂ of the transitions between bands has local peaks of 11 at 0.7 eV, 20 at 1.8 eV and 6.2 at 6.1 eV. It is already over 1 at 0.3 eV, the lowest energy that is looked at, so no onset is given.", "At 633 nm, by axis, ε is 11 + 13i along a, −0.12 + 23i along b and 4.9 + 14i along c. Depending on the polarisation, it reflects 42% along a, 56% along b and 43% along c, a contrast of 15 points by the unrounded values.", "The absorption of a small sphere of it in water has no strong, clear peak between 0.5 and 5 eV, but rises to 49 μm² per μm³ by 5 eV. The sphere's plasmon needs ε₁ near −3.5 and a small ε₂.", "From 3.48 eV to 5.24 eV, ε₁ is negative for one polarisation and positive for another, and that is the widest of several such stretches. But to count as hyperbolic it has to be larger in size than ε₂ in both, and no such range is 0.05 eV wide. Within that stretch it comes nearest at 4.56 eV, where ε is −2.8 + 5.8i along a, 0.92 + 2.1i along b and 5.8 + 4.1i along c.", "The remaining notes are on the crystal's structure and ground state.", "The ground state's bands, in r²SCAN, touch or overlap only slightly, and that functional can close a real gap.", "Spin–orbit coupling takes the ground state's density of states at the Fermi level from 0.12 to 0.15 per eV per atom."]}, "run_times": {"this_property": ["r²SCAN single point with independent-particle optics (10 atoms, 504 k-points, 252-point k-mesh for the optics, 110 bands, k·p interpolation between the k-points): 85 s on 4 vCPUs (Intel Xeon)."]}}